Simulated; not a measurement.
{"formula": "Rb2TlAlO4", "space_group": "I-4", "property": "band gap", "method": {"name": "HSE06, without phonons or spin–orbit coupling, but for the values that name the coupling", "program": "dft", "known_error": "In our tests on 150 semiconductors to which it gave 1 to 4 eV, HSE06 missed the measured gap by 0.3 eV on average, and was up to about 1 eV too narrow in ionic ones."}, "notes": ["HSE06's band edges were sought on its k-mesh, at points where the ground state's bands lie at or near their edges, and where its own levels pointed to a narrower gap. So a place that symmetry doesn't fix is usually taken from those bands, and is only rough.", "The change that spin–orbit coupling makes to the gap is from HSE06 made self-consistent with it.", "Coordinates of k are in the reciprocal axes of the conventional cell."], "values": {"band_gap_eV": 3.32, "gap_type": "indirect", "valence_top_at": "near k = (0.32, 0.64, 0)", "conduction_bottom_at": "Γ", "least_direct_gap_eV": 3.54, "least_direct_gap_at": "Γ", "band_gap_with_spin_orbit_eV": 3.31, "least_direct_gap_with_spin_orbit_eV": 3.53}, "structure": {"cell": {"a": 6.015, "c": 7.835}, "sites": [["Rb", "2a", 0, 0, 0], ["Rb", "2c", 0, 0.5, 0.25], ["Tl", "2b", 0, 0, 0.5], ["Al", "2d", 0, 0.5, 0.75], ["O", "8g", 0.1299, 0.2833, 0.633]], "relaxed_in": "r²SCAN", "starting_structure": "a calculated one from the Alexandria database"}, "ground_state": {"method": "r²SCAN", "program": "dft", "energy_above_hull_meV_per_atom": 60, "band_gap_eV": 2.32, "band_gap_with_spin_orbit_eV": 2.31, "magnetic_order": "none"}, "run_times": {"this_property": ["HSE06 single point with band energies, 2 runs (8 atoms, bands at 1 k-point): 10 s (4×4×4 k-mesh) and 16 s (3×3×3 k-mesh) on 16 vCPUs (Intel Xeon).", "HSE06+SOC single point with band energies (8 atoms, 3×3×3 k-mesh, bands at 1 k-point): 24 s on 16 vCPUs (AMD EPYC).", "Together these used 13 vCPU-minutes."]}}